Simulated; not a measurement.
{"formula": "NaCuZrS3", "space_group": "Cmcm", "property": "point defect", "of": {"defect": "Na vacancy"}, "method": {"name": "HSE06 supercell at one k-point, with the atoms held where r²SCAN left them after a search in PBEsol, and corrected for its size", "program": "VASP 6.6.1, with our DFT code for the band gap and the permittivities, and pydefect 0.10.1 for the correction"}, "notes": ["Charges from +1 to −1 were calculated, in a supercell of 60 atoms whose images lie 9.8 Å apart. There, at one mean-value k-point, away from Γ, VASP relaxed five defect structures with PBEsol, and then, with r²SCAN, the best at each charge that the defect held. A relaxation stops, often at its first step in the second functional, once it is predicted to gain under 4 meV more in the first or 8 meV in the second, and that gain is counted. One that runs out of steps may have up to 50 meV left. The size correction (after Kumagai and Oba) uses a static permittivity of 10 to 69 by axis.", "A shallow level's depth isn't the hybrid's own, since the model takes its mass and permittivity from the study in r²SCAN.", "The remaining notes are on the crystal's structure and ground state.", "r²SCAN puts Cu's and Ag's filled d levels too high, so such a compound's gap is typically 0.6 to 1.1 eV too narrow, and can close."], "caution": "Some of these results are doubtful; see the notes after them.", "values": {"host_band_gap_eV": 1.4, "stable_charges": [0, -1], "transition_levels": [{"charges": "0/-1", "above_valence_band_eV": 0.0, "below_conduction_band_eV": 1.4, "kind": "shallow acceptor"}]}, "structure": {"cell": {"a": 3.704, "b": 12.969, "c": 9.782}, "sites": [["Na", "4c", 0, 0.2501, 0.25], ["Cu", "4c", 0, 0.5302, 0.25], ["Zr", "4a", 0, 0, 0], ["S", "4c", 0, 0.9229, 0.25], ["S", "8f", 0, 0.3693, 0.5604]], "relaxed_in": "r²SCAN", "starting_structure": "a calculated one from the Materials Project"}, "ground_state": {"method": "r²SCAN", "program": "our DFT code", "energy_above_hull_meV_per_atom": 0, "magnetic_order": "none"}, "notes_on_the_results": {"notes": ["VASP then ran HSE06 on two of the defect's structures and on the perfect cell, with the atoms held. Those are the states that were stable in r²SCAN or might become so, and the hybrid hasn't tested any other charge. The valence-band top is the perfect cell's highest level, moved by r²SCAN's step from its k-point to the true top, and the gap of 1.4 eV is HSE06's by our DFT code.", "As the Fermi level rises through the gap, the defect's charge goes from 0 to −1. (0/−1) is shallow: no deeper state of its hole was found, and a hydrogen-like model with a calculated band mass of 0.61 free-electron masses binds it by under 0.01 eV. No positive state was found to be stable in the gap.", "Counting from the valence-band top, the study from r²SCAN's energies, in the same gap, has (0/−1) shallow, under 0.01 eV from the valence-band top by a hydrogen-like model.", "At a charge of −1, its 8 nearest S (at first 2.91 to 3.41 Å away) move about 0.05 Å outwards, and its 2 nearest Cu (at first 3.40 Å away) move by under 0.05 Å on average.", "In HSE06 some of the charge is in a band at a charge of 0, so that state is left out.", "These further numbers aren't settled. A state at a charge of 0 isn't counted, since some of the charge is in a band. If it is counted, then by HSE06's own states, at 0 and −1, (0/−1) lies 0.11 eV inside the valence band. The energy of so spread a hole depends on the cell. At its one k-point, the perfect crystal's highest filled level lies 0.33 eV below the valence-band top, and the hole gains up to 0.11 eV by exchange with itself."], "on_the_method": {"known_error": "This sort of defect wasn't checked systematically, but donors' levels deeper than 0.1 eV were 0.3 eV from measured ones on average, and anion vacancies' 0.5 eV."}}, "run_times": {"this_property": ["Our DFT code, r²SCAN single point (12 atoms, 48 k-points): 5 s on 4 vCPUs (AMD EPYC).", "Our DFT code, HSE06 single point with band energies (12 atoms, 96 k-points, bands at 1 k-point): 95 s on 16 vCPUs (AMD EPYC).", "Our DFT code, r²SCAN single point with band energies (12 atoms, 96 k-points, bands at 4 k-points): 12 s on 4 vCPUs (AMD EPYC).", "Our DFT code, r²SCAN DFPT Γ-point phonons, permittivity and Born charges with their ground state (12 atoms, 120 k-points, 675-point k-mesh for the density and further k-points of its own for the field's response): 2.2 min on 16 vCPUs (AMD EPYC).", "pydefect, finite-size charge corrections, 5 runs: 2 to 3 s each on 4 vCPUs (AMD EPYC), summing to 13 s.", "Its runs, timed or not, include those on the perfect crystal, and the semilocal search for the defect's structures."]}}